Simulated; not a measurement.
{"formula": "HgSnTeO6", "space_group": "P-31c", "property": "electric field gradients and quadrupole couplings", "method": {"name": "r²SCAN", "program": "dft", "known_error": "These runs use's own PAW data, which differ from the ground state's."}, "notes": ["The gradients are for atoms at rest. Vzz is the tensor's principal value of largest size. A coupling is the size of eQVzz/h, for the isotope's tabulated quadrupole moment Q (Stone, IAEA, INDC(NDS)-0833, 2021).", "Spin–orbit coupling is left out, which can move the gradients at and beside Hg, Sn and Te. In our tests it moved some heavy elements' by next to nothing, and Bi's in Bi₂Se₃ by over half.", "We haven't compared a gradient at Hg with measurement, so the known error doesn't cover it.", "The remaining notes are on the crystal's structure and ground state.", "The gap of an oxide of Zn, Cd, In or tetravalent Sn in r²SCAN is often half the real one."], "caution": "Some of these results are doubtful; see the notes after them.", "values": {"sites": {"Hg": {"Vzz_1e21_V_per_m2": -1.75, "asymmetry": 0.0, "Vzz_axis": "along c", "isotope": "201Hg", "quadrupole_coupling_size_MHz": 16.3, "highest_NQR_line_MHz": 8.17}, "Sn": {"Vzz_1e21_V_per_m2": 8.0, "asymmetry": 0.0}, "Te": {"Vzz_1e21_V_per_m2": 4.47, "asymmetry": 0.0}, "O": {"Vzz_1e21_V_per_m2": -11.0, "asymmetry": 0.82, "isotope": "17O", "quadrupole_coupling_size_MHz": 6.79, "highest_NQR_line_MHz": 1.85}}}, "structure": {"cell": {"a": 5.325, "c": 9.772}, "sites": [["Hg", "2b", 0, 0, 0], ["Sn", "2c", "1/3", "2/3", 0.25], ["Te", "2d", "2/3", "1/3", 0.25], ["O", "12i", 0.0184, 0.3792, 0.6395]], "relaxed_in": "r²SCAN", "starting_structure": "a calculated one from the Alexandria database"}, "ground_state": {"method": "r²SCAN", "program": "dft", "energy_above_hull_meV_per_atom": 11, "magnetic_order": "none"}, "notes_on_the_results": {"notes": ["Where the asymmetry is near 1, Vzz's sign and axis say little."]}, "run_times": {"this_property": ["r²SCAN single point with electric field gradients (18 atoms, 196 k-points): 25 s on 4 vCPUs (Intel Xeon)."]}}